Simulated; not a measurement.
{"formula": "YScCo2Al", "space_group": "Imm2", "property": "altermagnetism and spin splitting", "method": {"name": "r²SCAN", "program": "dft", "known_error": "Its classing of a given order agreed with a second analysis for all 137 antiferromagnets in our tests, so it is as sure as the calculated order and structure."}, "notes": ["The remaining notes are on the crystal's structure and ground state.", "r²SCAN puts the magnetic metals Cr, Fe and Co too low in energy beside many of their compounds, so one that has been made can seem unstable, most of all where that element is among its competing phases.", "r²SCAN can give a metal moments that are too large, or that the real one lacks, and can choose the wrong order."], "values": {"is_altermagnet": false, "largest_spin_moment_within_a_sphere_μB": 1.1}, "structure": {"cell": {"a": 4.065, "b": 5.242, "c": 8.161}, "sites": [["Y", "2a", 0, 0, 0], ["Sc", "2a", 0, 0, 0.4122], ["Co", "4d", 0, 0.2845, 0.7091], ["Al", "2b", 0, 0.5, 0.2048]], "relaxed_in": "r²SCAN", "starting_structure": "a calculated one from the Open Quantum Materials Database"}, "ground_state": {"method": "r²SCAN", "program": "dft", "energy_above_hull_meV_per_atom": 60, "magnetic_order": "antiferromagnetic"}, "notes_on_the_results": {"notes": ["In the calculated order, spins are parallel out to 2.26 Å, and opposed in all of the Co–Co pairs at 2.98 Å and in all at 4.06 Å. The real crystal's pattern can be another.", "It isn't an altermagnet, since a translation takes one spin's atoms to the other's, which makes the two spins' bands the same at every k-point. None of the orders that were searched is one."]}}